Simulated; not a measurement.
{"formula": "Fe2CoGe", "space_group": "P4/mmm", "property": "optical response and colour of a metal", "method": {"name": "r²SCAN", "program": "dft", "known_error": "In our tests on 21 metals, its reflectance near 633 nm missed the measured one by 4 percentage points in the median, but by 19 to 28 in copper, TiN and AuAl₂, and in an earlier test by 38 in VN."}, "notes": ["The spectrum is that of independent particles, without local fields or spin–orbit coupling. The free electrons' damping isn't calculated, but taken as 0.1 eV. The transitions between bands are smeared by 0.1 eV, and their lifetimes, which would smooth peaks and dips, are left out.", "A reflectance is a flat surface's at normal incidence, and the colour is that of its mirror reflection in daylight. They and ε are means over polarisations. The film is free-standing and has that mean ε, and the sunlight is AM1.5G. The sphere is far smaller than the wavelength, and a value for a range is a mean over photon energy.", "These are the figures of the magnetic order that is given, and can change much with that order. The plasma energy and colour can be far off if the moments are false.", "The lowest plasmon is taken as the first energy at which ε₁ rises through zero with an ε₂ under 2, or under 5 if that zero is sharp. The strongest peak of energy loss can lie far higher. Over 8 eV ε₁ often grazes zero, so the plasmon can be many eV wide, and another zero could have counted. Its energy hasn't been tested against measurement.", "The remaining notes are on the crystal's structure and ground state.", "r²SCAN puts the magnetic metals Cr, Fe and Co too low in energy beside many of their compounds, so one that has been made can seem unstable, most of all where that element is among its competing phases.", "r²SCAN can give a metal moments that are too large, or that the real one lacks, and can choose the wrong order."], "structure": {"cell": {"a": 3.607, "c": 3.755}, "sites": [["Fe", "2e", 0, 0.5, 0.5], ["Co", "1a", 0, 0, 0], ["Ge", "1c", 0.5, 0.5, 0]], "relaxed_in": "r²SCAN", "starting_structure": "a calculated one from the Alexandria database"}, "values": {"unscreened_plasma_energy_of_free_electrons_eV": 6.3, "least_unscreened_plasma_energy_over_polarisations_eV": 6.23, "polarisation_of_plasmon_and_onset": "none, as they are those of the mean ε", "lowest_plasmon_eV": 18.42, "interband_onset_eV": null, "reflectance_percent": {"450 nm": 51, "550 nm": 57, "633 nm": 59, "650 nm": 61}, "permittivity_at_633_nm": {"ε1": -6.1, "ε2": 16}, "interband_ε2": {"0.5 eV": 37, "0.75 eV": 31, "1 eV": 29, "1.25 eV": 28, "1.5 eV": 21, "2 eV": 16, "3 eV": 11, "5 eV": 7.9}, "plasmonic_quality_−ε1/ε2_at_633_nm": 0.38, "colour_CIELAB": {"L*": 80, "a*": 1, "b*": 6, "C*": 6}, "sunlight_absorbed_by_an_opaque_piece_percent": 36, "daylight_through_a_10_nm_film_percent": 29, "width_of_hyperbolic_range_eV": 0.0, "absorption_of_a_small_sphere_in_water_um2_per_um3": {"400 to 700 nm": 20, "700 to 1350 nm": 5.0}, "mean_interband_ε2_from_800_to_2500_nm": 29}, "ground_state": {"method": "r²SCAN", "program": "dft", "energy_above_hull_meV_per_atom": 91, "magnetic_order": "ferromagnetic"}, "notes_on_the_results": {"notes": ["The free electrons' plasma energy is 6.30 eV (6.3 across c and 6.2 along c). The mean ε₁ first rises through zero at 3.71 eV, but with an ε₂ of 8.9 that is too damped to count as a plasmon. The lowest zero that is sharp, or has little loss, is the plasmon at 18.42 eV.", "The mean ε₂ of the transitions between bands is already over 1 at 0.3 eV, the lowest energy that is looked at, so no onset is given. A clear window, in which it stays under 1 just above the plasmon, is looked for only where the plasmon lies under 5 eV.", "At 633 nm, depending on the polarisation, it reflects 61% across c and 57% along c, a contrast of 4 points.", "The absorption of a small sphere of it in water has no strong, clear peak between 0.5 and 5 eV, but rises to 57 μm² per μm³ by 5 eV. The sphere's plasmon needs ε₁ near −3.5 and a small ε₂.", "From 3.61 eV to 4.11 eV, ε₁ is negative for one polarisation and positive for another, and that is the widest of several such stretches. But to count as hyperbolic it has to be larger in size than ε₂ in both, and no such range is 0.05 eV wide. Within that stretch it comes nearest at 3.92 eV, where ε is −0.86 + 8.9i across c and 1.6 + 8.1i along c.", "The remaining notes are on the crystal's structure and ground state.", "Another structure of this formula, one built by analogy with a form of Fe₂CoSi, in space group F-43m, lies 43 meV per atom below the crystal."]}, "run_times": {"this_property": ["r²SCAN single point with independent-particle optics (4 atoms, 4,056 k-points, 2,028-point k-mesh for the optics, 69 bands, k·p interpolation between the k-points, spin-polarised): 2.8 min on 4 vCPUs (AMD EPYC)."]}}